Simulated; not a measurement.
{"formula": "HfNiIr", "space_group": "Cmcm", "property": "Bader charges", "method": {"name": "r²SCAN, with Bader's analysis of the density", "program": "our DFT code", "known_error": "In our tests on over 100 crystals, our DFT code's and VASP's mean charges of an element differed by 0.01 e in the median, and by about 0.3 e at most, in perchlorates, where our DFT code's match a calculation with all the electrons."}, "notes": ["A Bader charge is not an oxidation state: in a salt it's usually smaller, and in an alloy it also counts how the atoms share the space.", "Our own script averages the atoms' charges, and gives any maximum of the density on a bond between two like atoms of a non-metal or metalloid to those atoms.", "Electrons between the atoms, as in an electride, count as an atom's unless the density has a maximum there.", "The values leave out spin–orbit coupling."], "caution": "The crystal's structure or ground state is in some doubt; see the notes after the results.", "values": {"mean_charges_e": {"Hf": 1.71, "Ni": -0.37, "Ir": -1.35}, "mean_basin_volumes_Å3": {"Hf": 11.9, "Ni": 12.4, "Ir": 20.2}}, "structure": {"cell": {"a": 3.707, "b": 12.152, "c": 3.953}, "sites": [["Hf", "4c", 0, 0.1007, 0.25], ["Ni", "4c", 0, 0.7493, 0.25], ["Ir", "4c", 0, 0.4106, 0.25]], "relaxed_in": "r²SCAN", "starting_structure": "a calculated one from the Alexandria database"}, "ground_state": {"method": "r²SCAN", "program": "our DFT code", "energy_above_hull_meV_per_atom": 65, "magnetic_order": "none"}, "notes_on_the_results": {"notes": ["The remaining notes are on the crystal's structure and ground state.", "Another structure of this formula, one built by analogy with a form of ZrNiIr, in space group P6_3/mmc, lies 63 meV per atom below the crystal."]}, "run_times": {"this_property": ["Our DFT code, r²SCAN single point with Bader charges (6 atoms, 972 k-points): 60 s on 4 vCPUs (Intel Xeon)."]}}